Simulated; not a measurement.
{"formula": "Cr3Pt", "space_group": "Pm-3n", "property": "surface energy and work function", "of": {"face": "(1 1 0)", "terminations": ["Cr, with Cr at 0.86 Å and Pt at 1.71 Å beneath it as cut", "Cr, with Pt at 0.85 Å beneath it as cut"]}, "method": {"name": "r²SCAN on a slab", "program": "dft", "known_error": "In our r²SCAN tests on four faces of Fe and Ni, work functions were 0.25 to 1.0 eV too low, and Fe's mean surface energy matched measurement; other magnets' are untested."}, "notes": ["The slab was started in the crystal's magnetic order, and no other was tried at the face.", "The surface stress is rough: in our test on one face of a metal, it went from 0.8 to 1.9 N/m with the mesh and the thickness.", "The moments are sizes, for each element's outermost atoms, however deep those lie. Each is within a sphere whose radius is about 0.4 of its atom's shortest bond, so a change in that bond at the face changes the value by that alone.", "The cut breaks 42.8 Cr–Cr (2.41 to 2.96 Å) and 24.5 Cr–Pt (2.68 to 2.71 Å) bonds per nm², for the two new faces together.", "The slab's two sides differ, so its energy and stress are their means, and any pair of numbers is in the order of the terminations.", "The slab is bare and stoichiometric. A learned potential (PET-OMat) chose its cut and starting positions, from which r²SCAN relaxed it, with its middle held. A reconstruction may have been missed, and no other thickness was tried.", "The values leave out spin–orbit coupling.", "The remaining notes are on the crystal's structure and ground state.", "r²SCAN puts the magnetic metals Cr, Fe and Co too low in energy beside many of their compounds, so one that has been made can seem unstable, most of all where that element is among its competing phases.", "r²SCAN can give a metal moments that are too large, or that the real one lacks, and can choose the wrong order.", "r²SCAN's large moments on Cr made several metals' volumes over 5% too large in our tests."], "caution": "The crystal's structure or ground state is in some doubt; see the notes after the results.", "structure": {"cell": {"a": 4.815}, "sites": [["Cr", "6c", 0.25, 0, 0.5], ["Pt", "2a", 0, 0, 0]], "relaxed_in": "r²SCAN", "starting_structure": "a measured one from the Crystallography Open Database", "slab": {"atoms": 24, "thickness_A": 10.2, "surface_cell": {"a": 4.81, "b": 6.79, "gamma": 89.6}}}, "values": {"mean_surface_energy_J_per_m2": 2.12, "work_function_eV": [4.05, 3.9], "mean_tensile_surface_stress_averaged_over_directions_N_per_m": -0.7, "outer_atoms_move_out_from_slab_middle_A": [{"Cr": {"least": -0.21, "greatest": -0.04}}, {"Cr": 0.01}], "moment_within_spheres_of_topmost_atoms_μB": [{"Cr": 3.22}, {"Cr": 3.39}], "their_moment_within_spheres_in_the_crystal_μB": [{"Cr": 2.64}, {"Cr": 2.64}]}, "ground_state": {"method": "r²SCAN", "program": "dft", "energy_above_hull_meV_per_atom": 93, "magnetic_order": "antiferromagnetic"}, "notes_on_the_results": {"notes": ["Another cut of this face gives 2.14 J/m².", "The remaining notes are on the crystal's structure and ground state.", "Its volume ends 7% larger than in the measured structure from which it began, which is beyond the usual error.", "In its magnetic order, a distortion strains the crystal by up to 0.5% and shifts atoms by up to 0.02 Å, which is averaged out in the structure that is given."]}, "run_times": {"this_property": ["The learned potential PET-OMat, first guess at the structure, which DFT may not use (8 atoms): 7 s on 4 vCPUs (Intel Xeon).", "The learned potential PET-OMat, screening and relaxations of candidate slabs, 3 runs (at most 96 atoms): from 48 s (1 face) to 1.7 min (8 faces) on 16 vCPUs (Intel Xeon), summing to 3.5 min.", "r²SCAN relaxation in a fixed cell, 6 runs (spin-polarised, cell with vacuum): from 2.1 min (24 atoms, 48 k-points, 6 steps) to 7.2 min (64 atoms, 24 k-points, 6 steps) on 16 vCPUs (AMD EPYC), summing to 28 min.", "r²SCAN single point, 11 runs (spin-polarised): from 40 s (8 atoms, 1,536 k-points) to 4.2 min (48 atoms, 48 k-points, cell with vacuum) on 16 vCPUs (AMD EPYC), summing to 26 min.", "r²SCAN single point (64 atoms, 40 k-points, spin-polarised, cell with vacuum): 4.2 min on 32 vCPUs (AMD EPYC).", "Together these used 17 vCPU-hours.", "These runs were for 6 cuts of its faces together."]}}